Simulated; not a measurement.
{"formula": "C4H6FKN2O6S", "space_group": "P-1", "property": "dielectric response", "method": {"name": "r²SCAN perturbation theory for the field, and r²SCAN+rVV10 finite displacements for the vibrations, at 0 K", "program": "dft"}, "notes": ["Harmonic stretches of bonds to H lie several per cent above the real ones.", "Any group that turns in the real crystal, and would add to the static permittivity, is held here in one orientation.", "The indices and the reflectance, at normal incidence, hold well below the gap and above the vibrations, and the polarisability is by Clausius and Mossotti's relation. A single permittivity is a mean over directions, and the single index and the reflectance follow from the mean electronic permittivity. The principal indices are listed lowest first, and the birefringence is their spread.", "Tensors have x along a and y in the plane of a and b, and a Born tensor is that of the atom at its site's listed position, with a row for each direction of the field. An element's sites are numbered in the structure's order.", "The listed frequencies are harmonic, at Γ and transverse, with each degenerate set given once. Stability away from Γ wasn't calculated.", "The remaining notes are on the crystal's structure and ground state.", "The gap in r²SCAN+rVV10 is typically 20 to 30% too narrow, by our tests."], "values": {"static_permittivity": 4.49, "electronic_permittivity": 2.46, "ionic_permittivity": 2.03, "refractive_index": 1.57, "principal_refractive_indices": [1.491, 1.598, 1.614], "birefringence": 0.123, "reflectance_below_the_gap": 0.049, "electronic_polarisability_Å3_per_formula_unit": 16.5, "static_permittivity_tensor": [[4.09, 0.07, -0.71], [0.07, 4.95, -0.12], [-0.71, -0.12, 4.43]], "electronic_permittivity_tensor": [[2.4, 0.07, -0.15], [0.07, 2.58, 0.07], [-0.15, 0.07, 2.4]], "born_charges_e": [{"site": "K", "mean": 1.29, "tensor": [[1.19, 0.06, -0.02], [0.08, 1.42, -0.04], [-0.04, 0.11, 1.25]]}, {"site": "C1", "mean": 0.24, "tensor": [[0.4, 0.42, 0.09], [0.24, 0.32, -0.02], [0.16, -0.02, 0.02]]}, {"site": "C2", "mean": 1.36, "tensor": [[0.67, -0.04, -0.32], [0.15, 2.17, 0.4], [-0.22, 0.51, 1.24]]}, {"site": "C3", "mean": 1.89, "tensor": [[1.29, 0.48, -1.1], [0.39, 2.5, 0.29], [-0.75, 0.22, 1.9]]}, {"site": "C4", "mean": 0.56, "tensor": [[0.4, 0.11, -0.03], [0.4, 1.24, 0.13], [-0.08, -0.1, 0.04]]}, {"site": "O1", "mean": -1.29, "tensor": [[-1.22, 0.56, 0.07], [0.3, -1.64, -0.14], [0.2, -0.25, -1.01]]}, {"site": "O2", "mean": -1.39, "tensor": [[-1.69, -0.63, 0.39], [-0.54, -1.44, 0.24], [0.31, 0.18, -1.03]]}, {"site": "O3", "mean": -1.05, "tensor": [[-0.83, -0.03, 0.06], [0.15, -1.43, -0.04], [0.11, -0.02, -0.89]]}, {"site": "O4", "mean": -1.37, "tensor": [[-1.12, -0.02, 0.14], [-0.07, -0.84, -0.19], [0.29, -0.26, -2.16]]}, {"site": "O5", "mean": -1.11, "tensor": [[-0.66, 0.16, 0.32], [0.23, -1.42, -0.66], [0.24, -0.44, -1.23]]}, {"site": "O6", "mean": -1.32, "tensor": [[-1.04, -0.48, 0.25], [-0.25, -2.1, 0.08], [0.15, 0.09, -0.82]]}, {"site": "N1", "mean": -1.02, "tensor": [[-1.05, -0.35, 0.67], [-0.23, -0.78, 0.07], [0.3, 0.06, -1.23]]}, {"site": "N2", "mean": -1.21, "tensor": [[-0.6, 0.1, 0.39], [-0.15, -1.89, -0.24], [0.26, -0.54, -1.13]]}, {"site": "H1", "mean": 0.56, "tensor": [[0.34, 0.23, 0.01], [0.08, 0.99, 0.17], [-0.04, 0.03, 0.36]]}, {"site": "H2", "mean": 0.55, "tensor": [[0.46, -0.22, -0.04], [-0.43, 0.83, 0], [-0.02, 0.01, 0.36]]}, {"site": "H3", "mean": 0.07, "tensor": [[0.02, -0.01, 0], [-0.02, 0.14, 0.02], [-0.04, -0.02, 0.05]]}, {"site": "H4", "mean": 0.49, "tensor": [[0.41, -0.19, -0.17], [-0.17, 0.27, 0.37], [-0.12, 0.26, 0.77]]}, {"site": "H5", "mean": 0.58, "tensor": [[0.51, 0.11, -0.26], [0.08, 0.18, -0.26], [-0.32, -0.35, 1.03]]}, {"site": "H6", "mean": 0.11, "tensor": [[0.14, 0.12, -0.01], [-0.02, 0.04, -0.06], [0.02, 0.02, 0.14]]}, {"site": "S", "mean": 2.73, "tensor": [[2.86, -0.13, -0.39], [0.15, 2.64, -0.09], [-0.51, 0.4, 2.69]]}, {"site": "F", "mean": -0.67, "tensor": [[-0.48, -0.25, -0.03], [-0.36, -1.2, -0.04], [0.09, 0.14, -0.34]]}], "infrared_active_frequencies_cm-1": [69, 82, 95, 103, 114, 129, 134, 143, 165, 170, 172, 197, 225, 247, 256, 284, 320, 342, 398, 443, 466, 492, 511, 520, 540, 599, 634, 637, 664, 697, 701, 727, 759, 803, 840, 901, 992, 1031, 1085, 1108, 1140, 1185, 1217, 1253, 1267, 1297, 1337, 1399, 1425, 1468, 1479, 1659, 1731, 1757, 3046, 3088, 3253, 3469, 3575, 3618], "permittivity_that_each_adds": [0.17, 0.16, 0.15, 0.04, 0.1, 0.27, 0.01, 0.24, 0.0, 0.03, 0.04, 0.03, 0.07, 0.01, 0.02, 0.0, 0.0, 0.03, 0.04, 0.03, 0.07, 0.09, 0.02, 0.01, 0.01, 0.04, 0.01, 0.02, 0.05, 0.03, 0.01, 0.01, 0.0, 0.01, 0.02, 0.0, 0.0, 0.01, 0.01, 0.02, 0.01, 0.04, 0.01, 0.01, 0.01, 0.0, 0.0, 0.0, 0.0, 0.0, 0.01, 0.0, 0.02, 0.02, 0.0, 0.0, 0.01, 0.01, 0.0, 0.01], "other_optical_frequencies_cm-1": [57, 63, 76, 91, 92, 101, 115, 124, 132, 136, 148, 155, 165, 175, 204, 227, 244, 256, 282, 309, 340, 402, 441, 466, 501, 512, 522, 532, 599, 633, 646, 660, 693, 721, 729, 761, 803, 877, 898, 992, 1030, 1080, 1098, 1143, 1195, 1223, 1262, 1276, 1296, 1338, 1399, 1434, 1468, 1489, 1656, 1709, 1753, 3046, 3088, 3244, 3462, 3574, 3621], "highest_polar_longitudinal_frequency_cm-1": 3639}, "structure": {"cell": {"a": 6.538, "b": 8.307, "c": 8.831, "alpha": 70.78, "beta": 74.01, "gamma": 71.89}, "sites": [["K", "2i", 0.1731, 0.152, 0.4166], ["C", "2i", 0.3077, 0.2964, 0.903], ["C", "2i", 0.3754, 0.7169, 0.3336], ["C", "2i", 0.4779, 0.5452, 0.7688], ["C", "2i", 0.4817, 0.8176, 0.1688], ["O", "2i", 0.0485, 0.4835, 0.1934], ["O", "2i", 0.034, 0.7963, 0.116], ["O", "2i", 0.0709, 0.9323, 0.7344], ["O", "2i", 0.1856, 0.3344, 0.6261], ["O", "2i", 0.272, 0.7861, 0.4427], ["O", "2i", 0.4846, 0.6966, 0.7514], ["N", "2i", 0.3552, 0.4552, 0.8985], ["N", "2i", 0.3968, 0.5447, 0.3469], ["H", "2i", 0.0427, 0.0096, 0.8038], ["H", "2i", 0.2082, 0.848, 0.7556], ["H", "2i", 0.2452, 0.231, 1.029], ["H", "2i", 0.2571, 0.5182, 0.9835], ["H", "2i", 0.313, 0.4743, 0.4512], ["H", "2i", 0.365, 0.8585, 0.0871], ["S", "2i", 0.0824, 0.3416, 0.7947], ["F", "2i", 0.4832, 0.0337, 0.8145]], "relaxed_in": "r²SCAN+rVV10", "starting_structure": "a measured one from the Crystallography Open Database"}, "ground_state": {"method": "r²SCAN+rVV10", "program": "dft", "energy_above_hull_meV_per_atom": 135, "magnetic_order": "none"}, "notes_on_the_results": {"notes": ["Light that passes straight through the layers has indices of 1.538 and 1.612, which differ by 0.074.", "For a field straight across the layers the static permittivity is 4.43. Of the 2.03 that the ions add to the mean permittivity, 0.27 comes from the vibration at 129 cm⁻¹ (kinetic energy 64% K and 24% O), 0.24 from that at 143 cm⁻¹ (49% O and 40% K) and 0.17 from that at 69 cm⁻¹ (40% O, 21% F, 16% C and 15% N). The polar vibrations' mean frequency, weighted by what each adds and taken over inverse squares, is 129 cm⁻¹.", "The lowest optical vibration's kinetic energy is 32% O, 23% C, 19% F and 11% N, and the highest one's 93% H.", "The structure's symmetry forbids piezoelectricity.", "The remaining notes are on the crystal's structure and ground state.", "Its volume ends 5% smaller than in the measured structure from which it began. The calculation leaves out thermal and zero-point expansion."], "on_the_method": {"known_error": "In our tests against measurements, in r²SCAN, electronic permittivities of main-group and closed-shell compounds were typically 4% too high (65 crystals), and static ones under 20 were 4% off (85, mostly measured at room temperature), but no tested crystal was molecular or hydrogen-bonded."}}, "run_times": {"this_property": ["r²SCAN+rVV10 finite-difference Γ-point phonons with their ground state (42 atoms, 24 k-points): 14 min on 16 vCPUs (Intel Xeon).", "r²SCAN DFPT permittivity and Born charges with their ground state (42 atoms, 24 k-points, further k-points of its own for the field's response): 20 s on 16 vCPUs (Intel Xeon).", "Together these used 3.8 vCPU-hours."]}}